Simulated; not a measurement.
{"formula": "InAlP2", "space_group": "P-4m2", "property": "a dopant's or impurity's charge states, levels and formation energy", "of": {"defect": "Mg on In's site"}, "series": ["Guests on In's site in InAlP2 (P-4m2)", "Mg on In's site in different crystals"], "results": {"r²SCAN": {"method": {"name": "r²SCAN supercell at one k-point, searched from several starting structures in PBEsol, corrected for its size, and set against HSE06's band edges, with the energies of the states that are stable or nearly so from a larger supercell of 96 atoms", "program": "VASP 6.6.1 for the supercells and the alignment of the band edges, and our DFT code for the host's permittivities, gap in HSE06 and competing phases, with our own scripts for the search, the relaxations and the size correction", "known_error": "As it's run here, 23 levels of single acceptors were 0.20 eV from measured ones on average, or 48% of their mean depth, and mostly too deep. It gave no value for 1 more, which may be the harder ones. The tests of the method as it's run here weren't blind: the calculation, and our rules for which values count, were refined after results on those cases had been seen, though nothing was fitted to them. With earlier builds and no larger supercell, a blind test missed our pass mark on 15 acceptors, whose depths were 0.20 eV from measured ones on average (75% of the mean depth), and mostly too large. Formation energies were checked only for 8 interstitial 3d metals in Si, and were 0.43 eV (16%) from measured ones on average, and mostly too low.", "formation_energies": "They are VASP's, all raised by 0.01 eV, which is our DFT code's difference from it on single points at a charge of −1, each with its own elements. That is because VASP's PAW files here are lighter."}, "values": {"host_band_gap_in_HSE06_eV": 2.27, "stable_charges": [0, -1], "transition_levels": [{"charges": "0/-1", "above_valence_band_eV": 0.07, "below_conduction_band_eV": 2.19, "kind": "probably a shallow acceptor"}], "formation_energy_with_fermi_level_at_valence_band_top_eV": {"+1": 1.82, "0": 1.39, "-1": 1.46}, "formation_energy_with_fermi_level_in_mid_gap_eV": 0.32, "growth_for_these_energies": {"favours_the_defect": "most", "chemical_potentials_from_elements_at_0_K_eV": {"Mg": -1.25, "In": -0.57}, "in_equilibrium_with": ["the phases into which the crystal would decompose, in its place", "solid InP from the Materials Project", "solid MgP₄ from the Materials Project", "solid Mg₃P₂ from the Materials Project"]}, "unpaired_electrons": {"0": 1, "-1": 0}}, "bader_charges": {"method": "Bader's partition of r²SCAN's density in our DFT code, on VASP's structures and spins, in units of e. They are usually much smaller than formal charges.", "by_the_cell's_charge": {"0": {"guest": 1.61, "atom_that_it_replaces": 0.97, "nearest_neighbours": [{"element": "P", "count": 4, "mean_charge": -1.79, "in_the_perfect_crystal": -1.59}]}, "−1": {"guest": 1.62, "atom_that_it_replaces": 0.97, "nearest_neighbours": [{"element": "P", "count": 4, "mean_charge": -1.87, "in_the_perfect_crystal": -1.59}]}}}, "second_code": {"method": "Our DFT code repeated the stable states in r²SCAN as single points on VASP's structures and spins, with its own PAW files and its own energies of the elements. It then searched each for a lower electronic state, with the spin free and the atoms held. The structures, the band edges, any change in a larger supercell and any hydrogen-like estimate are taken from the first calculation, so those aren't checked.", "levels_above_valence_band": {"(0/−1)": {"VASP_eV": 0.07, "dft_eV": 0.07, "difference_as_percent_of_the_gap": -0.2}}, "formation_energy_from_the_elements_in_mid_gap": {"VASP_eV": -0.37, "dft_eV": -0.35, "difference_as_percent": 4.1}, "search_by_charge": {"0": "It found no state more than 0.05 eV lower.", "−1": "It found no state more than 0.05 eV lower."}}}, "HSE06": {"method": {"name": "HSE06 supercell at one k-point, with the atoms relaxed from where r²SCAN left them after a search in PBEsol, and corrected for its size, with r²SCAN's changes of energy in a larger supercell of 96 atoms", "program": "Our DFT code, after the semilocal runs in VASP 6.6.1, with our own scripts for the search, the relaxations and the size correction", "known_error": "As it's run here, 22 levels of single acceptors were 0.12 eV from measured ones on average, or 29% of their mean depth. It gave no value for 2 more, which may be the harder ones. The tests of the method as it's run here weren't blind: the calculation, and our rules for which values count, were refined after results on those cases had been seen, though nothing was fitted to them."}, "values": {"host_band_gap_eV": 2.27, "stable_charges": [0, -1], "transition_levels": [{"charges": "0/-1", "above_valence_band_eV": 0.21, "below_conduction_band_eV": 2.06, "doubt": "Its hole may be widely spread, which in so small a cell makes it too deep"}]}}, "DD-RSH-CAM": {"method": {"name": "DD-RSH-CAM supercell at one k-point, with the atoms relaxed from where r²SCAN left them after a search in PBEsol, and corrected for its size, with r²SCAN's changes of energy in a larger supercell of 96 atoms", "program": "Our DFT code, after the semilocal runs in VASP 6.6.1, with our own scripts for the search, the relaxations and the size correction", "known_error": "As it's run here, 20 levels of single acceptors were 0.53 eV from measured ones on average, or 122% of their mean depth, and mostly too deep. We count that as a miss. It gave no value for 4 more, which may be the harder ones. The tests of the method as it's run here weren't blind: the calculation, and our rules for which values count, were refined after results on those cases had been seen, though nothing was fitted to them."}, "values": {"stable_charges": null, "transition_levels": null}}}, "formation_energy_from_the_elements_in_mid_gap": {"about": "The guest comes from its element at 0 K, and any atom that it replaces returns to its own, so no compound limits their chemical potentials. The Fermi level is in the middle of HSE06's gap, and each method has its own lowest charge there. The elements have r²SCAN's structures and magnetic orders in each method, but for weak moments and moves worth under 0.05 eV, and any change that r²SCAN found in a larger supercell is added in each. Unless it's noted otherwise, the r²SCAN and rev-vdW-DF2 values are VASP's, shifted by our DFT code's difference from it on single points in r²SCAN. The HSE06 value comes from the same code and supercells as its levels, with no dispersion forces. The rev-vdW-DF2 value comes from single points in VASP on r²SCAN's structures and spins, at each charge within 0.5 eV of the lowest in r²SCAN. HSE06's and rev-vdW-DF2's formation energies haven't been checked against measurements.", "r²SCAN": {"program": "VASP, shifted towards our DFT code", "charge": -1, "energy_eV": -0.35}, "HSE06": {"program": "our DFT code", "charge": -1, "energy_eV": -0.34, "by_charge_with_fermi_level_at_valence_band_top_eV": {"0": 0.59, "−1": 0.79}}, "rev-vdW-DF2": {"program": "VASP, shifted towards our DFT code", "charge": -1, "energy_eV": -0.59}, "agreement": {"on_the_sign": "they agree", "spread_as_percent_of_the_mean_size": 59}}, "explaining_quantities": {"about": "These are for the first supercell, and the charges that came out stable, except those whose energy is only an estimate. Each functional relaxes from the last one's structure, and stops once it's predicted to gain under 8 meV more (16 in r²SCAN, after its first step), so distances may be a few hundredths of an Å off its own minimum, or still the last one's. One k-point can split bonds that should be equal, by as much as 6% for a soft centre in a narrow gap, and so a splitting of that size doesn't show a real distortion. A guest's move off its site may be false too. Orbitals are Kohn–Sham ones at the supercell's one k-point, which misses the band edges, and count from that functional's own valence-band top with no correction for the cell's charge, so they aren't transition levels. The nearest atoms needn't all be bonded.", "host_band_edges_on_r²SCAN's_structure_with_the_mean_potentials_aligned": {"r²SCAN": {"valence_band_top_eV": 0.0, "conduction_band_bottom_eV": 1.92}, "HSE06": {"valence_band_top_eV": -0.27, "conduction_band_bottom_eV": 2.0}}, "host_static_permittivity_in_r²SCAN_principal_values": [10.9, 10.9, 11.0], "r²SCAN": {"moments_and_shares": "within VASP's atomic spheres", "nearest_atoms_of_the_replaced_atom_Å": {"P": [2.54, 2.54, 2.54, 2.54]}, "by_charge": {"0": {"nearest_atoms_Å": {"P": [2.49, 2.49, 2.57, 2.57]}, "guest_off_its_site_Å": 0.04, "largest_move_of_a_host_atom_Å": 0.06, "the_cell's_moment_μB": 1, "moment_on_the_guest_μB": 0.01, "highest_filled_orbital": {"eV": -0.33, "percent_on_the_guest": 2}, "lowest_empty_orbital": {"eV": -0.14, "percent_on_the_guest": 2}}, "-1": {"nearest_atoms_Å": {"P": [2.51, 2.51, 2.51, 2.51]}, "guest_off_its_site_Å": 0.01, "largest_move_of_a_host_atom_Å": 0.05, "the_cell's_moment_μB": 0, "highest_filled_orbital": {"eV": -0.22, "percent_on_the_guest": 2}, "lowest_empty_orbital": {"eV": 2.21, "percent_on_the_guest": 1}}}}, "HSE06": {"moments_and_shares": "Hirshfeld's and Voronoi's, in our DFT code", "nearest_atoms_of_the_replaced_atom_Å": {"P": [2.54, 2.54, 2.54, 2.54]}, "by_charge": {"0": {"nearest_atoms_Å": {"P": [2.48, 2.49, 2.58, 2.58]}, "guest_off_its_site_Å": 0.06, "largest_move_of_a_host_atom_Å": 0.06, "the_cell's_moment_μB": 1, "moment_on_the_guest_μB": 0.04, "highest_filled_orbital": {"eV": -0.38, "percent_on_the_guest": 3}, "lowest_empty_orbital": {"percent_on_the_guest": 5}}, "-1": {"nearest_atoms_Å": {"P": [2.51, 2.51, 2.51, 2.51]}, "guest_off_its_site_Å": 0.01, "largest_move_of_a_host_atom_Å": 0.06, "the_cell's_moment_μB": 0, "highest_filled_orbital": {"eV": -0.27, "percent_on_the_guest": 4}, "lowest_empty_orbital": {"eV": 2.6, "percent_on_the_guest": 1}}}}, "DD-RSH-CAM": {"moments_and_shares": "Hirshfeld's and Voronoi's, in our DFT code", "nearest_atoms_of_the_replaced_atom_Å": {"P": [2.54, 2.54, 2.54, 2.54]}, "by_charge": {"0": {"is_settled": false, "nearest_atoms_Å": {"P": [2.48, 2.48, 2.57, 2.58]}, "guest_off_its_site_Å": 0.06, "largest_move_of_a_host_atom_Å": 0.07, "the_cell's_moment_μB": 1, "moment_on_the_guest_μB": 0.04, "highest_filled_orbital": {"eV": -0.37, "percent_on_the_guest": 3}, "lowest_empty_orbital": {"eV": 0.38, "percent_on_the_guest": 5}}, "-1": {"is_settled": false, "nearest_atoms_Å": {"P": [2.5, 2.5, 2.5, 2.5]}, "guest_off_its_site_Å": 0.01, "largest_move_of_a_host_atom_Å": 0.06, "the_cell's_moment_μB": 0, "highest_filled_orbital": {"eV": -0.26, "percent_on_the_guest": 4}, "lowest_empty_orbital": {"eV": 2.72, "percent_on_the_guest": 1}}}}}, "structure": {"host": {"relaxed_in": "r²SCAN", "relaxed_by": "our DFT code", "cell": {"a": 4.016, "c": 5.694}, "sites": [["In", "1a", 0, 0, 0], ["Al", "1c", 0.5, 0.5, 0.5], ["P", "2g", 0, 0.5, 0.2724]], "starting_structure": "a calculated one, made by putting other elements into a structure from the Materials Project or the Crystallography Open Database and relaxing it with the learned potential PET-OMat"}, "defect_in_r²SCAN": {"supercell_vectors_Å": [[-4.016, -8.033, -5.694], [4.016, -8.033, 5.694], [-8.033, 4.016, 5.694]], "the_16_nearest_atoms_from_the_guest_by_charge_Å": {"0": [["P", 1.98, 0.0, -1.51], ["P", -1.99, 0.0, -1.51], ["P", 0.0, 1.98, 1.64], ["P", 0.0, -1.98, 1.64], ["In", 0.0, -3.97, 0.03], ["In", 0.01, 3.97, 0.02], ["Al", -2.0, 1.98, -2.8], ["Al", 2.02, 1.97, -2.8], ["In", 3.98, 0.0, 0.03], ["Al", -2.0, -1.99, -2.8], ["Al", 2.02, -1.98, -2.8], ["In", -3.99, -0.01, 0.01], ["Al", -2.01, 2.01, 2.9], ["Al", 2.02, -2.01, 2.9], ["Al", 2.01, 2.01, 2.9], ["Al", -2.02, -2.01, 2.91]], "-1": [["P", 0.0, -1.97, 1.55], ["P", 0.0, 1.98, 1.54], ["P", -1.97, 0.0, -1.56], ["P", 1.97, 0.0, -1.56], ["In", 0.0, -3.97, 0.02], ["In", 3.97, 0.01, -0.03], ["In", -3.97, 0.0, -0.03], ["In", 0.0, 3.98, 0.02], ["Al", -1.98, -2.01, 2.84], ["Al", -1.98, 2.02, 2.83], ["Al", 1.98, -2.02, 2.84], ["Al", 1.98, 2.02, 2.84], ["Al", -2.01, -1.98, -2.84], ["Al", -2.02, 1.98, -2.84], ["Al", 2.01, 1.98, -2.85], ["Al", 2.02, -1.98, -2.85]]}}}, "notes": {"on all the methods": ["Charges from +1 to −1 were calculated, in a supercell of 48 atoms whose images lie 10.6 Å apart. There, at one mean-value k-point, away from Γ, VASP relaxed 20 defect structures with PBEsol, and then, with r²SCAN, the best at each charge that the defect held. A relaxation stops, often at its first step in the second functional, once it is predicted to gain under 4 meV more in the first or 8 meV in the second (16 after its first step), and that gain is counted. One that runs out of steps may have up to 50 meV left. The size correction (after Kumagai and Oba) uses a static permittivity of 10.9 to 11.0 by axis. Of the structures in PBEsol, 8 began from random distortions, at charges of 0 and −1. Where PBEsol left other forms near the best there, the lowest few were relaxed in r²SCAN too. Last, two in PBEsol began from the best structure of a nearby charge. That stage found no clearly lower state that is counted.", "Every value leaves out spin–orbit coupling, which in r²SCAN narrows the host's gap by 0.05 eV (3%).", "The host was relaxed with its symmetry kept. On a coarser k-mesh that both codes took, VASP's gap with the supercell's PAW files differs from our DFT code's in HSE06 by +0.003 eV (+0.1%), and in DD-RSH-CAM by +0.011 eV (+0.5%).", "DD-RSH-CAM's share of exact exchange comes from the electronic permittivity in r²SCAN, and wasn't made self-consistent. Fitted to the screening in the random-phase approximation on r²SCAN's bands, its inverse range is 1.22 Å⁻¹.", "The search can still miss a lower structure. In 91 settled defects of a random sample, twelve further random starting structures at each charge that they held lowered the least energy at some Fermi level by over 0.1 eV in 11, in r²SCAN's first supercell. The median of those falls was 0.4 eV (17% of the gap), and the largest 1.9 eV. Counting unstable charges too, 27 of 424 states fell by over 0.1 eV. This record's values include no such further random structures.", "To scale any error here, 0.1 eV is 4.4% of this crystal's gap in HSE06. The tests and other runs of ours that the methods' notes cite mostly used earlier builds of the programs."], "on r²SCAN": ["Aligned by the mean electrostatic potential, HSE06's valence-band top lies 0.27 eV below r²SCAN's, and its conduction-band bottom 0.08 eV above r²SCAN's, whose gap is 1.92 eV with the supercell's settings. Unless it is said below, a deep level stays put while those edges move, so its depth changes by that edge's shift.", "With r²SCAN, VASP also relaxed the states that are stable or nearly so in a larger supercell, of 96 atoms whose images lie 13.9 Å apart, and corrected them likewise. That changed their energies by −0.13 eV at 0 and +0.01 eV at −1. The results include those changes, while the structures are the first cell's. Any other charge takes the change of the nearest one that was repeated. Counting from the valence-band top, the first cell alone gave (0/−1) shallow, about 0.057 eV from the valence-band top by a hydrogen-like model.", "No positive state was found to be stable in the gap (though the crossing (+1/0) lies only 0.43 eV inside the valence band). At a charge of 0 the hole has a wide orbital made of the band's own states, so that hole's energy is counted from the valence-band top, and moves with it from r²SCAN to HSE06.", "At a charge of −1, it has 4 P at 2.51 Å, where In had 4 P at 2.54 Å. At a charge of 0, with one unpaired electron and 65% of the atoms' spin on four P, it has 4 P at 2.49 to 2.57 Å, where In had 4 P at 2.54 Å.", "At a charge of +1 it or the atoms near it can rearrange, but the best such structure that was found misses being stable by 0.43 eV where it comes nearest: it has 4 P at 2.41 to 2.54 Å, where In had 4 P at 2.54 Å, and lies 0.5 Å off the site, and 2 P atoms have moved 0.8 to 0.9 Å off their sites, and two P have formed a bond of 2.39 Å.", "These energies put the crystal 14 meV per atom above its competing phases of other formulas, which is within the functional's error, so it is taken as level with them, which narrows the chemical potentials' range or fixes them.", "With the Fermi level less than 0.81 eV below the conduction-band bottom its energy is below zero, so it would form until it had pushed the Fermi level back.", "The level (0/−1) is probably shallow, since nearly all of its depth is the correction for the cell's size.", "The chemical potentials rest on energies at 0 K in r²SCAN, by our DFT code, of the elements, the host and any competing phases, each relaxed within its symmetry and searched for lower magnetic states in small cells. Those phases were picked from lists of known and predicted crystals by earlier calculations and learned potentials' estimates, so one may have been missed. Unmeasured cells that seem to be only the host with a little of the guest weren't counted.", "Only the nearest neighbours are listed, so longer bonds may be left out."], "on HSE06": ["Our DFT code then relaxed the perfect cell and three of the defect's structures in HSE06, on the same lattice. The perfect cell's atoms hardly moved. The valence-band top and the gap of 2.27 eV are HSE06's by our DFT code for the crystal's own cell, whose atoms were relaxed likewise, but on a k-mesh and with its symmetry kept. That hardly changed the gap.", "A carrier is widely spread in the hybrid. In so small a cell such a hole's exchange with itself and the size correction tend to make its level too deep, and it may really be shallow.", "At each structure's end our DFT code searched for a lower electronic state, with the net spin free. The atoms were held in that search, so it can miss a state that is lower only once they have moved. For the states that count it found none more than 0.03 eV lower.", "With r²SCAN, VASP also relaxed the states that are stable or nearly so in a larger supercell, of 96 atoms whose images lie 13.9 Å apart, and corrected them likewise. That changed their energies by −0.13 eV at 0 and +0.01 eV at −1. HSE06 wasn't run in that cell, and its energies at those charges are given the same changes. Any other charge takes the change of the nearest one that was repeated.", "As the Fermi level rises through the gap, the defect's charge goes from 0 to −1. (0/−1) lies 0.21 eV above the valence-band top and 2.06 eV below the conduction-band bottom. No positive state was found to be stable in the gap (though the crossing (+1/0) lies only 0.50 eV inside the valence band).", "Counting from the valence-band top, the study from r²SCAN's energies, in the same gap, has (0/−1) at 0.07 eV.", "At a charge of −1, it has 4 P at 2.51 Å, where In had 4 P at 2.54 Å. At a charge of 0, with one unpaired electron and 48% of the atoms' spin on two P, it has 4 P at 2.48 to 2.58 Å, where In had 4 P at 2.54 Å.", "At a charge of +1 it can rearrange, but the best such structure that was found misses being stable by 0.50 eV where it comes nearest: it has 4 P at 2.42 to 2.54 Å, where In had 4 P at 2.54 Å, and lies 0.5 Å off the site, and 2 P atoms have moved 0.8 to 0.9 Å off their sites, and two P have formed a bond of 2.38 Å.", "The defect's own relaxation in HSE06 gained 0.01 eV at +1, 0.01 eV at 0 and 0.00 eV at −1. At a charge of 0 a carrier has a wide orbital, which in so small a cell gains up to 0.12 eV too much by exchange with itself, so it may be bound that much less.", "The following capture's numbers are only for information, and aren't settled, since a carrier has a wide orbital, which so small a cell confines. At a charge of 0 the defect can capture an electron from the conduction-band bottom, which frees 2.06 eV. The atoms then move, by 1.3 amu^½ Å in mass-weighted distance, and give 0.19 eV to phonons, so the emission peaks at 1.87 eV. Of that relaxation, 0.05 eV is the correction for the cell's size, mostly for the ions' polarisation beyond it. The motion and its forces are only those within the cell. By the forces that set off that motion, the phonons' mean energy is 36 meV, and so the Huang–Rhys factor is 5.3. That makes the band 0.19 eV wide at half its height in the cold, and 0.25 eV at 300 K. The two states' parabolas cross 4.6 eV up, which is the classical barrier to capture without light. Any error in HSE06's gap passes into these energies.", "Only the nearest neighbours are listed, so longer bonds may be left out."], "on DD-RSH-CAM": ["Our DFT code then relaxed the perfect cell and three of the defect's structures in DD-RSH-CAM, on the same lattice. The perfect cell's atoms moved by up to 0.01 Å, which gained 0.00 eV, and the defect's structures were given the same moves beforehand. The valence-band top and the gap of 2.38 eV are DD-RSH-CAM's by our DFT code for the crystal's own cell, whose atoms were relaxed likewise, but on a k-mesh and with its symmetry kept. That hardly changed the gap. DD-RSH-CAM's share of exact exchange falls from 100% at short range to 12% at long range, which is the inverse of the crystal's electronic permittivity, and is half way between at 0.4 Å.", "At each structure's end our DFT code searched for a lower electronic state, with the net spin free. The atoms were held in that search, so it can miss a state that is lower only once they have moved. For the states that count it found none more than 0.03 eV lower.", "With r²SCAN, VASP also relaxed the states that are stable or nearly so in a larger supercell, of 96 atoms whose images lie 13.9 Å apart, and corrected them likewise. That changed their energies by −0.13 eV at 0 and +0.01 eV at −1. DD-RSH-CAM wasn't run in that cell, and its energies at those charges are given the same changes. Any other charge takes the change of the nearest one that was repeated.", "Its levels in DD-RSH-CAM aren't settled, since at a charge of 0 a carrier has a wide orbital, which in so small a cell gains up to 0.2 eV too much by exchange with itself.", "Counting from the valence-band top, the study from r²SCAN's energies, in HSE06's gap of 2.3 eV, has (0/−1) at 0.07 eV. That puts (0/−1) 2.19 eV below HSE06's conduction-band bottom.", "These further numbers aren't settled. By DD-RSH-CAM's own states, at +1, 0 and −1, (0/−1) lies 0.31 eV above the valence-band top. The energy of so spread a hole depends on the cell. At its one k-point, the perfect crystal's highest filled level lies 0.41 eV below the valence-band top, and the hole gains up to 0.21 eV by exchange with itself."]}, "run_times": ["HSE06 single point, with a search for lower states, in our DFT code, 2 runs (48 atoms): 53 to 66 s each on 8 vCPUs (AMD EPYC).", "HSE06 relaxation, with a search for lower states, in our DFT code, 4 runs (48 atoms): 31 to 156 s each on 8 vCPUs (AMD EPYC, Intel Xeon).", "HSE06 band edges of the host in our DFT code (4 atoms): 3 s on 16 vCPUs (AMD EPYC).", "HSE06 relaxation of the host's own cell in our DFT code (4 atoms): 10 s on 8 vCPUs (Intel Xeon).", "HSE06 band edges of the host in our DFT code (4 atoms): 5 s on 8 vCPUs (AMD EPYC).", "DD-RSH-CAM single point, with a search for lower states, in our DFT code (48 atoms): 85 s on 8 vCPUs (AMD EPYC).", "DD-RSH-CAM relaxation, with a search for lower states, in our DFT code, 4 runs (48 atoms): 56 to 218 s each on 8 vCPUs (AMD EPYC, Intel Xeon).", "DD-RSH-CAM band edges of the host in our DFT code (4 atoms): 5 s on 16 vCPUs (AMD EPYC).", "DD-RSH-CAM relaxation of the host's own cell in our DFT code (4 atoms): 28 s on 8 vCPUs (Intel Xeon).", "DD-RSH-CAM band edges of the host in our DFT code (4 atoms): 12 s on 8 vCPUs (Intel Xeon).", "HSE06 single point of a reference in our DFT code, 2 runs (1 to 2 atoms): 15 to 17 s each on 8 vCPUs (AMD EPYC).", "r²SCAN single point, with a search for lower states, in our DFT code, 3 runs (48 atoms): 40 to 52 s each on 8 vCPUs (AMD EPYC, Intel Xeon).", "r²SCAN single point of a reference in our DFT code, 2 runs (1 to 2 atoms): 4 to 6 s each on 8 vCPUs (AMD EPYC, Intel Xeon)."]}